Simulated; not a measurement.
{"series": "on α-cristobalite SiO₂(101) with 4.9 single silanols per nm²: first M(acac)₂ binds at O–H and loses acac as Hacac; and in this step HCOOH replaces the grafted group's acac with O₂CH, releasing Hacac", "what_changes": "the central atom M", "about": "These values are gathered from the members' own records, and the series may have further members that aren't given here. A pair of members is compared in the methods that have both. The methods disagree on it if two put it in opposite orders, each by more than any stated margin, and it's otherwise too close to tell if one is within that margin. Signs are counted likewise. A percentage is null where the mean size is within the margin. Agreement between methods doesn't show that they're right.", "quantities": [{"quantity": "the barrier from the lowest earlier minimum on the surface to the saddle, in eV", "methods_and_checks": ["Plane-wave PAW DFT on slabs in the DFT code, with no zero-point terms. A learned potential proposed the structures, r²SCAN+rVV10 converged them, and any other method is a single point on those. This sort of step missed our check against measurements. Against 4 measured apparent activation energies, of silanes with silica's OH and of water with Al–CH₃, with zero-point terms added, r²SCAN+rVV10 was off by 0.27 eV on average (31% of their mean size), and too low in 2. On the same structures the error was 0.26 eV (30%) in HSE06-D3(BJ), 0.28 eV (33%) in rev-vdW-DF2, 0.48 eV (56%) in RPBE. Of 5 differences over 0.3 eV between those cases, r²SCAN+rVV10 had the right sign in 3, and was off by 0.45 eV (55%) on average. One reference was measured in supercritical CO₂, and one is our slope through two measured rates. No barrier of a metal precursor, or on a nitride, was checked. As a rough test of energies, one molecule's ligand exchanges in r²SCAN+rVV10 released this share of a whole cycle's measured heat, which includes the film's condensation: 72% for Al₂O₃. RPBE has no dispersion term, so can put a state that dispersion binds, as it does a large adsorbed molecule, far too high. The methods' agreement is therefore also counted without it."], "members": [{"member": "Cu", "note": "Its own record lists a doubt.", "r²SCAN+rVV10": 1.13, "HSE06-D3(BJ)": 1.08, "rev-vdW-DF2": 1.11, "RPBE": 1.25, "ωB97M-V": 1.09}, {"member": "Ni", "note": "Its own record lists a doubt.", "r²SCAN+rVV10": 1.03, "HSE06-D3(BJ)": 0.99, "rev-vdW-DF2": 1.07, "RPBE": 1.18, "ωB97M-V": 0.87}], "agreement": {"margin": 0.03, "all methods but RPBE": {"on_each_member's_sign": {"agree": 2, "disagree": 0}, "on_each_pair's_order": {"agree": 1, "disagree": 0}}, "all methods": {"on_each_member's_sign": {"agree": 2, "disagree": 0}, "on_each_pair's_order": {"agree": 1, "disagree": 0}}, "HSE06-D3(BJ) against r²SCAN+rVV10": {"on_each_member's_sign": {"agree": 2, "disagree": 0}, "on_each_pair's_order": {"agree": 1, "disagree": 0}, "mean_difference": -0.045, "mean_absolute_difference_as_percent_of_the_mean_size": 4.2, "mean_absolute_difference_in_changes_between_members_as_percent_of_their_mean_size": 10.0}, "rev-vdW-DF2 against r²SCAN+rVV10": {"on_each_member's_sign": {"agree": 2, "disagree": 0}, "on_each_pair's_order": {"agree": 1, "disagree": 0}, "mean_difference": 0.01, "mean_absolute_difference_as_percent_of_the_mean_size": 2.8, "mean_absolute_difference_in_changes_between_members_as_percent_of_their_mean_size": 60.0}, "ωB97M-V against r²SCAN+rVV10": {"on_each_member's_sign": {"agree": 2, "disagree": 0}, "on_each_pair's_order": {"agree": 1, "disagree": 0}, "mean_difference": -0.1, "mean_absolute_difference_as_percent_of_the_mean_size": 9.3, "mean_absolute_difference_in_changes_between_members_as_percent_of_their_mean_size": 120.0}, "RPBE against r²SCAN+rVV10": {"on_each_member's_sign": {"agree": 2, "disagree": 0}, "on_each_pair's_order": {"agree": 1, "disagree": 0}, "mean_difference": 0.135, "mean_absolute_difference_as_percent_of_the_mean_size": 12.5, "mean_absolute_difference_in_changes_between_members_as_percent_of_their_mean_size": 30.0}}}, {"quantity": "the largest rise on the whole way from the reactants to the products, any desorption included, in eV", "methods_and_checks": ["Plane-wave PAW DFT on slabs in the DFT code, with no zero-point terms. A learned potential proposed the structures, r²SCAN+rVV10 converged them, and any other method is a single point on those. This sort of step missed our check against measurements. Against 4 measured apparent activation energies, of silanes with silica's OH and of water with Al–CH₃, with zero-point terms added, r²SCAN+rVV10 was off by 0.27 eV on average (31% of their mean size), and too low in 2. On the same structures the error was 0.26 eV (30%) in HSE06-D3(BJ), 0.28 eV (33%) in rev-vdW-DF2, 0.48 eV (56%) in RPBE. Of 5 differences over 0.3 eV between those cases, r²SCAN+rVV10 had the right sign in 3, and was off by 0.45 eV (55%) on average. One reference was measured in supercritical CO₂, and one is our slope through two measured rates. No barrier of a metal precursor, or on a nitride, was checked. As a rough test of energies, one molecule's ligand exchanges in r²SCAN+rVV10 released this share of a whole cycle's measured heat, which includes the film's condensation: 72% for Al₂O₃. RPBE has no dispersion term, so can put a state that dispersion binds, as it does a large adsorbed molecule, far too high. The methods' agreement is therefore also counted without it."], "members": [{"member": "Cu", "note": "Its own record lists a doubt.", "r²SCAN+rVV10": 2.11, "HSE06-D3(BJ)": 1.99, "rev-vdW-DF2": 1.82, "RPBE": 1.25, "ωB97M-V": 2.09}, {"member": "Ni", "note": "Its own record lists a doubt.", "r²SCAN+rVV10": 2.07, "HSE06-D3(BJ)": 1.94, "rev-vdW-DF2": 1.83, "RPBE": 1.18, "ωB97M-V": 1.95}], "agreement": {"margin": 0.03, "all methods but RPBE": {"on_each_member's_sign": {"agree": 2, "disagree": 0}, "on_each_pair's_order": {"agree": 0, "disagree": 0, "too_close_to_tell": 1}}, "all methods": {"on_each_member's_sign": {"agree": 2, "disagree": 0}, "on_each_pair's_order": {"agree": 0, "disagree": 0, "too_close_to_tell": 1}}, "HSE06-D3(BJ) against r²SCAN+rVV10": {"on_each_member's_sign": {"agree": 2, "disagree": 0}, "on_each_pair's_order": {"agree": 1, "disagree": 0}, "mean_difference": -0.125, "mean_absolute_difference_as_percent_of_the_mean_size": 6.0, "mean_absolute_difference_in_changes_between_members_as_percent_of_their_mean_size": 25.0}, "rev-vdW-DF2 against r²SCAN+rVV10": {"on_each_member's_sign": {"agree": 2, "disagree": 0}, "on_each_pair's_order": {"agree": 0, "disagree": 0, "too_close_to_tell": 1}, "mean_difference": -0.265, "mean_absolute_difference_as_percent_of_the_mean_size": 12.7, "mean_absolute_difference_in_changes_between_members_as_percent_of_their_mean_size": 125.0}, "ωB97M-V against r²SCAN+rVV10": {"on_each_member's_sign": {"agree": 2, "disagree": 0}, "on_each_pair's_order": {"agree": 1, "disagree": 0}, "mean_difference": -0.07, "mean_absolute_difference_as_percent_of_the_mean_size": 3.3, "mean_absolute_difference_in_changes_between_members_as_percent_of_their_mean_size": 250.0}, "RPBE against r²SCAN+rVV10": {"on_each_member's_sign": {"agree": 2, "disagree": 0}, "on_each_pair's_order": {"agree": 1, "disagree": 0}, "mean_difference": -0.875, "mean_absolute_difference_as_percent_of_the_mean_size": 41.9, "mean_absolute_difference_in_changes_between_members_as_percent_of_their_mean_size": 75.0}}}, {"quantity": "the saddle's energy from the gas, in eV", "methods_and_checks": ["Plane-wave PAW DFT on slabs in the DFT code, with no zero-point terms. A learned potential proposed the structures, r²SCAN+rVV10 converged them, and any other method is a single point on those. This sort of step missed our check against measurements. Against 4 measured apparent activation energies, of silanes with silica's OH and of water with Al–CH₃, with zero-point terms added, r²SCAN+rVV10 was off by 0.27 eV on average (31% of their mean size), and too low in 2. On the same structures the error was 0.26 eV (30%) in HSE06-D3(BJ), 0.28 eV (33%) in rev-vdW-DF2, 0.48 eV (56%) in RPBE. Of 5 differences over 0.3 eV between those cases, r²SCAN+rVV10 had the right sign in 3, and was off by 0.45 eV (55%) on average. One reference was measured in supercritical CO₂, and one is our slope through two measured rates. No barrier of a metal precursor, or on a nitride, was checked. As a rough test of energies, one molecule's ligand exchanges in r²SCAN+rVV10 released this share of a whole cycle's measured heat, which includes the film's condensation: 72% for Al₂O₃. RPBE has no dispersion term, so can put a state that dispersion binds, as it does a large adsorbed molecule, far too high. The methods' agreement is therefore also counted without it."], "members": [{"member": "Cu", "note": "Its own record lists a doubt.", "r²SCAN+rVV10": 0.02, "HSE06-D3(BJ)": 0.1, "rev-vdW-DF2": 0.22, "RPBE": 1.03, "ωB97M-V": 0.07}, {"member": "Ni", "note": "Its own record lists a doubt.", "r²SCAN+rVV10": -0.28, "HSE06-D3(BJ)": -0.17, "rev-vdW-DF2": -0.05, "RPBE": 0.71, "ωB97M-V": -0.29}], "agreement": {"margin": 0.03, "all methods but RPBE": {"on_each_member's_sign": {"agree": 1, "disagree": 0, "too_close_to_tell": 1}, "on_each_pair's_order": {"agree": 1, "disagree": 0}}, "all methods": {"on_each_member's_sign": {"agree": 0, "disagree": 1, "too_close_to_tell": 1}, "on_each_pair's_order": {"agree": 1, "disagree": 0}}, "HSE06-D3(BJ) against r²SCAN+rVV10": {"on_each_member's_sign": {"agree": 1, "disagree": 0, "too_close_to_tell": 1}, "on_each_pair's_order": {"agree": 1, "disagree": 0}, "mean_difference": 0.095, "mean_absolute_difference_as_percent_of_the_mean_size": 63.3, "mean_absolute_difference_in_changes_between_members_as_percent_of_their_mean_size": 10.0}, "rev-vdW-DF2 against r²SCAN+rVV10": {"on_each_member's_sign": {"agree": 1, "disagree": 0, "too_close_to_tell": 1}, "on_each_pair's_order": {"agree": 1, "disagree": 0}, "mean_difference": 0.215, "mean_absolute_difference_as_percent_of_the_mean_size": 143.3, "mean_absolute_difference_in_changes_between_members_as_percent_of_their_mean_size": 10.0}, "ωB97M-V against r²SCAN+rVV10": {"on_each_member's_sign": {"agree": 1, "disagree": 0, "too_close_to_tell": 1}, "on_each_pair's_order": {"agree": 1, "disagree": 0}, "mean_difference": 0.02, "mean_absolute_difference_as_percent_of_the_mean_size": 20.0, "mean_absolute_difference_in_changes_between_members_as_percent_of_their_mean_size": 20.0}, "RPBE against r²SCAN+rVV10": {"on_each_member's_sign": {"agree": 0, "disagree": 1, "too_close_to_tell": 1}, "on_each_pair's_order": {"agree": 1, "disagree": 0}, "mean_difference": 1.0, "mean_absolute_difference_as_percent_of_the_mean_size": 666.7, "mean_absolute_difference_in_changes_between_members_as_percent_of_their_mean_size": 6.7}}}, {"quantity": "the adsorption energy, in eV", "methods_and_checks": ["Plane-wave PAW DFT on slabs in the DFT code, with no zero-point terms. A learned potential proposed the structures, r²SCAN+rVV10 converged them, and any other method is a single point on those. This sort of step missed our check against measurements. Against 4 measured apparent activation energies, of silanes with silica's OH and of water with Al–CH₃, with zero-point terms added, r²SCAN+rVV10 was off by 0.27 eV on average (31% of their mean size), and too low in 2. On the same structures the error was 0.26 eV (30%) in HSE06-D3(BJ), 0.28 eV (33%) in rev-vdW-DF2, 0.48 eV (56%) in RPBE. Of 5 differences over 0.3 eV between those cases, r²SCAN+rVV10 had the right sign in 3, and was off by 0.45 eV (55%) on average. One reference was measured in supercritical CO₂, and one is our slope through two measured rates. No barrier of a metal precursor, or on a nitride, was checked. As a rough test of energies, one molecule's ligand exchanges in r²SCAN+rVV10 released this share of a whole cycle's measured heat, which includes the film's condensation: 72% for Al₂O₃. RPBE has no dispersion term, so can put a state that dispersion binds, as it does a large adsorbed molecule, far too high. The methods' agreement is therefore also counted without it."], "members": [{"member": "Cu", "note": "Its own record lists a doubt.", "r²SCAN+rVV10": -1.11, "HSE06-D3(BJ)": -0.98, "rev-vdW-DF2": -0.88, "RPBE": -0.22, "ωB97M-V": -1.01}, {"member": "Ni", "note": "Its own record lists a doubt.", "r²SCAN+rVV10": -1.31, "HSE06-D3(BJ)": -1.16, "rev-vdW-DF2": -1.12, "RPBE": -0.47, "ωB97M-V": -1.16}], "agreement": {"margin": 0.03, "all methods but RPBE": {"on_each_member's_sign": {"agree": 2, "disagree": 0}, "on_each_pair's_order": {"agree": 1, "disagree": 0}}, "all methods": {"on_each_member's_sign": {"agree": 2, "disagree": 0}, "on_each_pair's_order": {"agree": 1, "disagree": 0}}, "HSE06-D3(BJ) against r²SCAN+rVV10": {"on_each_member's_sign": {"agree": 2, "disagree": 0}, "on_each_pair's_order": {"agree": 1, "disagree": 0}, "mean_difference": 0.14, "mean_absolute_difference_as_percent_of_the_mean_size": 11.6, "mean_absolute_difference_in_changes_between_members_as_percent_of_their_mean_size": 10.0}, "rev-vdW-DF2 against r²SCAN+rVV10": {"on_each_member's_sign": {"agree": 2, "disagree": 0}, "on_each_pair's_order": {"agree": 1, "disagree": 0}, "mean_difference": 0.21, "mean_absolute_difference_as_percent_of_the_mean_size": 17.4, "mean_absolute_difference_in_changes_between_members_as_percent_of_their_mean_size": 20.0}, "ωB97M-V against r²SCAN+rVV10": {"on_each_member's_sign": {"agree": 2, "disagree": 0}, "on_each_pair's_order": {"agree": 1, "disagree": 0}, "mean_difference": 0.125, "mean_absolute_difference_as_percent_of_the_mean_size": 10.3, "mean_absolute_difference_in_changes_between_members_as_percent_of_their_mean_size": 25.0}, "RPBE against r²SCAN+rVV10": {"on_each_member's_sign": {"agree": 2, "disagree": 0}, "on_each_pair's_order": {"agree": 1, "disagree": 0}, "mean_difference": 0.865, "mean_absolute_difference_as_percent_of_the_mean_size": 71.5, "mean_absolute_difference_in_changes_between_members_as_percent_of_their_mean_size": 25.0}}}, {"quantity": "the reaction energy, in eV", "methods_and_checks": ["Plane-wave PAW DFT on slabs in the DFT code, with no zero-point terms. A learned potential proposed the structures, r²SCAN+rVV10 converged them, and any other method is a single point on those. This sort of step missed our check against measurements. Against 4 measured apparent activation energies, of silanes with silica's OH and of water with Al–CH₃, with zero-point terms added, r²SCAN+rVV10 was off by 0.27 eV on average (31% of their mean size), and too low in 2. On the same structures the error was 0.26 eV (30%) in HSE06-D3(BJ), 0.28 eV (33%) in rev-vdW-DF2, 0.48 eV (56%) in RPBE. Of 5 differences over 0.3 eV between those cases, r²SCAN+rVV10 had the right sign in 3, and was off by 0.45 eV (55%) on average. One reference was measured in supercritical CO₂, and one is our slope through two measured rates. No barrier of a metal precursor, or on a nitride, was checked. As a rough test of energies, one molecule's ligand exchanges in r²SCAN+rVV10 released this share of a whole cycle's measured heat, which includes the film's condensation: 72% for Al₂O₃. RPBE has no dispersion term, so can put a state that dispersion binds, as it does a large adsorbed molecule, far too high. The methods' agreement is therefore also counted without it."], "members": [{"member": "Cu", "note": "Its own record lists a doubt.", "r²SCAN+rVV10": 0.52, "HSE06-D3(BJ)": 0.56, "rev-vdW-DF2": 0.57, "RPBE": 0.29, "ωB97M-V": 0.53}, {"member": "Ni", "note": "Its own record lists a doubt.", "r²SCAN+rVV10": 0.52, "HSE06-D3(BJ)": 0.55, "rev-vdW-DF2": 0.46, "RPBE": 0.18, "ωB97M-V": 0.55}], "agreement": {"margin": 0.03, "all methods but RPBE": {"on_each_member's_sign": {"agree": 2, "disagree": 0}, "on_each_pair's_order": {"agree": 0, "disagree": 0, "too_close_to_tell": 1}}, "all methods": {"on_each_member's_sign": {"agree": 2, "disagree": 0}, "on_each_pair's_order": {"agree": 0, "disagree": 0, "too_close_to_tell": 1}}, "HSE06-D3(BJ) against r²SCAN+rVV10": {"on_each_member's_sign": {"agree": 2, "disagree": 0}, "on_each_pair's_order": {"agree": 0, "disagree": 0, "too_close_to_tell": 1}, "mean_difference": 0.035, "mean_absolute_difference_as_percent_of_the_mean_size": 6.7, "mean_absolute_difference_in_changes_between_members_as_percent_of_their_mean_size": null}, "rev-vdW-DF2 against r²SCAN+rVV10": {"on_each_member's_sign": {"agree": 2, "disagree": 0}, "on_each_pair's_order": {"agree": 0, "disagree": 0, "too_close_to_tell": 1}, "mean_difference": -0.005, "mean_absolute_difference_as_percent_of_the_mean_size": 10.6, "mean_absolute_difference_in_changes_between_members_as_percent_of_their_mean_size": null}, "ωB97M-V against r²SCAN+rVV10": {"on_each_member's_sign": {"agree": 2, "disagree": 0}, "on_each_pair's_order": {"agree": 0, "disagree": 0, "too_close_to_tell": 1}, "mean_difference": 0.02, "mean_absolute_difference_as_percent_of_the_mean_size": 3.8, "mean_absolute_difference_in_changes_between_members_as_percent_of_their_mean_size": null}, "RPBE against r²SCAN+rVV10": {"on_each_member's_sign": {"agree": 2, "disagree": 0}, "on_each_pair's_order": {"agree": 0, "disagree": 0, "too_close_to_tell": 1}, "mean_difference": -0.285, "mean_absolute_difference_as_percent_of_the_mean_size": 54.8, "mean_absolute_difference_in_changes_between_members_as_percent_of_their_mean_size": null}}}]}